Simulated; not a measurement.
{"material": "amorphous SiO₂/largely crystalline HfO₂ with an oxide layer of 75% Al and 25% Nb", "family": "dipole layers between amorphous silica and largely crystalline hafnia", "design": {"dopant": "Nb", "codopant": "Al", "share": 75}, "added_cations_1e14_per_cm2": {"Al": 5.44, "Nb": 1.81}, "method": "Learned potentials made this structure. NEP89 quenched the two films, and PET-MAD relaxed them, and then, with every mass set to 25 u, melted the middle of the stack at 5000 K, held it at 3200 K for 4.5 ps, cooled it to 1400 K in 9 ps and then to 100 K, and relaxed it. r²SCAN at 500 eV (PAW, Γ point, dipole correction) then relaxed it for up to 12 steps, towards 0.12 eV/Å. Atoms tagged 0 stayed where the potentials put them, and those tagged 2 moved as one body. The undoped stacks' and crystalline oxides' values were calculated beforehand in the DFT code, with the same PAW files. A threshold shift is the vacuum step of a blank, which is the same stack with a layer of HfO₂, less this stack's.", "check_against_measurements": "This method missed its check: for six elements, differences between mean shifts were 0.32 V off, where 0.25 was allowed and predicting no change gives 0.44. That supports a large change's direction, and not its size. The other quantities are unchecked. Measured with Al alone, in other stacks: +40 mV for each 10¹⁴/cm² (Suarez-Segovia et al., IEEE Electron Device Letters), and +0.12 V for 0.56 nm of its oxide (Zheng et al., IEEE Transactions on Electron Devices, 2022). No measured shift was compared for Nb.", "limits": "There is no silicon channel, gate metal or fixed charge, and the layer was put at the interface by hand. The potentials have no explicit long-range electrostatics. PET-MAD's energies favour large dipoles more than r²SCAN's do, so it probably exaggerates differences between layers. The slab's free faces can set its gap. The melt's height is fixed by an assumed volume for each oxide, which the added thickness mostly repeats.", "note": "This is one small glass. Its step scatters from glass to glass by 0.6 to 1.2 V, depending on the layer, so only the mean of many is a prediction. A state's shares are as the DFT code divides it among the atoms, and another division would give other shares.", "zero_of_the_shifts": "The blank only adds HfO₂ to HfO₂, which should shift nothing, yet its vacuum step lies 0.26 ± 0.05 V from that of the stack with no layer, for an unknown cause. So the zero of these shifts is unsure by about that much, and those from the blank were mostly more negative than the measured ones.", "threshold_shift_of_all_cells_V": {"mean": 0.291, "standard_error": 0.074, "cells": 128, "mean_from_the_stack_with_no_layer": 0.556}, "r2SCAN": {"vacuum_step_hafnia_less_silica_eV": -0.086, "slab_gap_eV": 3.007, "highest_filled_state_shares": {"O": 0.94, "Si": 0.0, "Hf": 0.04, "Nb": 0.0, "Al": 0.02}, "lowest_empty_state_shares": {"O": 0.36, "Si": 0.03, "Hf": 0.0, "Nb": 0.61, "Al": 0.01}, "threshold_shift_V": -1.769, "largest_force_left_eV_per_angstrom": 0.07, "dopants": {"Al": {"effective_coordination_number": 4.12, "oxygen_bond_angstrom": 1.792, "share_of_its_oxygens_on_Si": 0.17, "share_of_its_oxygens_on_Hf": 0.7}, "Nb": {"effective_coordination_number": 4.24, "oxygen_bond_angstrom": 1.87, "share_of_its_oxygens_on_Si": 0.6, "share_of_its_oxygens_on_Hf": 0.1}}, "Si_O_Si_bridges": 43, "oxygens_on_one_Si": 10, "O_O_bonds": 0}, "structure_from_the_learned_potentials": {"cell_angstrom": [10.5, 10.5, 29.0], "elements": "O O O O O O O O O O Si O O Si O Si O Si Si Si O O Si O Si Si O O O O O O O O O Si Si Si Si O O O O Si Si Si Si O O O O O O Si O Si Si Si O Si Si O O O Si O O O O O O O Hf O O Hf O O O Hf Hf O Hf O Hf Hf Hf Hf O Hf O O Hf O O O Hf Hf Hf O O O O O O O O O O O O Hf Hf O Hf Hf O O O Hf O O Hf O O O O O Hf O O O O O O Hf O O Hf O O O O Hf O O O Nb O O Nb O O O Al O Al Al O O Al O O Al O Al", "tags": "0000001010011001100101110011100000010111111100110101001010111010101111111112112222111122112121221122222111122212112212111111212121221221221122221111111111111111111111", "positions_angstrom": [[5.554, 1.892, 6.3], [6.562, 4.452, 5.792], [10.26, 9.547, 7.737], [0.335, 1.472, 8.856], [4.855, 10.169, 7.664], [3.696, 0.195, 5.324], [10.152, 3.602, 11.472], [0.95, 10.071, 5.41], [10.473, 8.035, 12.204], [6.982, 8.707, 7.765], [5.445, 3.518, 6.594], [9.91, 7.765, 14.704], [5.079, 9.297, 12.847], [2.313, 3.588, 6.228], [0.058, 5.784, 8.003], [3.376, 6.995, 9.286], [3.372, 5.377, 15.012], [0.138, 5.9, 6.388], [1.889, 1.726, 8.46], [2.38, 5.362, 16.344], [4.656, 7.613, 8.57], [1.864, 7.646, 9.142], [0.306, 7.124, 13.536], [8.124, 3.899, 9.679], [2.177, 0.62, 5.784], [10.296, 10.442, 9.066], [4.546, 5.631, 12.745], [1.976, 9.623, 12.393], [6.007, 1.339, 9.946], [8.821, 9.131, 5.707], [3.919, 3.954, 6.136], [5.776, 3.847, 8.184], [0.394, 7.495, 6.039], [2.238, 0.575, 7.392], [6.264, 9.827, 5.524], [6.102, 8.976, 11.631], [7.304, 8.705, 6.152], [4.534, 1.942, 10.568], [1.235, 6.09, 9.086], [10.281, 5.662, 13.04], [8.618, 0.183, 9.34], [6.022, 5.463, 10.17], [3.955, 0.975, 11.771], [2.995, 5.671, 13.444], [7.601, 5.665, 6.234], [6.919, 4.729, 8.988], [7.476, 0.727, 10.35], [1.994, 6.991, 13.509], [7.612, 5.646, 7.856], [3.879, 6.961, 10.82], [9.173, 5.46, 5.788], [10.005, 0.124, 12.52], [2.057, 3.175, 7.775], [10.387, 9.056, 6.195], [0.525, 9.746, 10.276], [5.102, 0.3, 6.18], [5.246, 6.26, 11.374], [5.566, 8.991, 8.53], [2.789, 5.532, 8.787], [0.437, 9.509, 11.868], [8.561, 3.493, 11.193], [7.103, 7.134, 5.697], [6.366, 7.402, 11.745], [1.957, 2.213, 5.361], [0.605, 4.837, 11.931], [1.336, 4.87, 5.878], [5.625, 9.316, 10.103], [7.565, 4.132, 12.251], [4.987, 3.195, 11.474], [0.754, 5.659, 10.541], [3.212, 1.819, 9.553], [7.338, 10.092, 11.608], [6.858, 0.441, 16.169], [8.397, 1.664, 19.997], [8.379, 6.831, 19.885], [1.405, 7.135, 22.144], [6.614, 1.722, 13.391], [10.12, 1.65, 18.023], [8.405, 5.769, 23.62], [10.156, 4.47, 23.249], [4.908, 1.886, 22.147], [4.908, 5.766, 23.616], [10.09, 5.431, 19.569], [8.347, 4.3, 19.708], [1.296, 2.788, 18.186], [8.551, 8.223, 18.355], [6.654, 9.718, 23.246], [6.658, 4.473, 23.247], [8.402, 6.858, 16.742], [6.788, 0.23, 19.663], [6.654, 8.246, 21.854], [4.98, 0.001, 16.24], [1.404, 1.884, 22.148], [1.532, 6.88, 20.028], [1.404, 8.575, 23.669], [8.403, 0.517, 23.623], [6.787, 5.742, 15.93], [10.221, 0.237, 19.519], [10.153, 9.72, 23.247], [3.156, 2.996, 21.862], [10.156, 2.996, 21.861], [8.402, 8.576, 23.666], [4.909, 3.326, 23.673], [2.203, 9.133, 16.573], [3.688, 9.027, 18.695], [6.459, 8.942, 18.83], [4.821, 6.879, 19.993], [4.902, 0.517, 23.619], [10.156, 8.246, 21.857], [3.155, 8.247, 21.857], [6.895, 1.269, 18.003], [8.405, 7.134, 22.142], [3.12, 5.47, 19.576], [6.872, 7.297, 14.769], [4.904, 7.134, 22.142], [3.156, 4.47, 23.249], [1.463, 1.67, 19.975], [1.406, 5.765, 23.617], [2.459, 3.893, 17.008], [6.466, 5.319, 19.35], [1.421, 4.296, 19.579], [6.971, 4.317, 17.626], [1.54, 8.229, 18.192], [7.881, 9.313, 16.699], [8.406, 3.327, 23.673], [10.239, 9.276, 18.028], [10.153, 5.717, 21.661], [4.76, 4.34, 19.54], [8.406, 1.883, 22.148], [4.92, 1.118, 20.007], [1.405, 3.324, 23.676], [3.148, 0.468, 21.662], [7.939, 2.201, 16.083], [3.155, 5.719, 21.662], [10.151, 0.468, 21.663], [3.124, 0.306, 19.534], [4.905, 8.574, 23.67], [6.652, 0.468, 21.662], [8.328, 2.847, 18.163], [0.921, 5.725, 15.792], [1.402, 0.516, 23.621], [6.657, 5.718, 21.659], [6.658, 2.997, 21.859], [3.154, 9.721, 23.247], [9.187, 2.395, 13.839], [8.567, 9.642, 19.875], [6.38, 4.102, 14.551], [8.372, 0.89, 13.227], [3.015, 0.6, 14.657], [10.038, 4.197, 17.75], [3.503, 10.335, 13.103], [5.84, 6.585, 17.678], [8.672, 4.869, 15.452], [2.672, 1.175, 17.71], [3.221, 0.039, 16.393], [10.398, 6.762, 18.066], [8.27, 8.242, 15.262], [5.07, 7.94, 18.579], [2.095, 4.565, 12.582], [7.966, 10.024, 14.43], [9.842, 5.688, 16.557], [1.448, 9.625, 19.735], [2.8, 6.368, 17.64], [8.059, 3.394, 14.808], [8.284, 1.847, 11.238], [6.079, 3.406, 12.903]]}, "structure_after_r2SCAN": {"cell_angstrom": [10.5, 10.5, 29.0], "elements": "O O O O O O O O O O Si O O Si O Si O Si Si Si O O Si O Si Si O O O O O O O O O Si Si Si Si O O O O Si Si Si Si O O O O O O Si O Si Si Si O Si Si O O O Si O O O O O O O Hf O O Hf O O O Hf Hf O Hf O Hf Hf Hf Hf O Hf O O Hf O O O Hf Hf Hf O O O O O O O O O O O O Hf Hf O Hf Hf O O O Hf O O Hf O O O O O Hf O O O O O O Hf O O Hf O O O O Hf O O O Nb O O Nb O O O Al O Al Al O O Al O O Al O Al", "tags": "0000001010011001100101110011100000010111111100110101001010111010101111111112112222111122112121221122222111122212112212111111212121221221221122221111111111111111111111", "positions_angstrom": [[5.554, 1.892, 6.3], [6.562, 4.452, 5.792], [10.26, 9.547, 7.737], [0.335, 1.472, 8.856], [4.855, 10.169, 7.664], [3.696, 0.195, 5.324], [10.184, 3.465, 11.423], [0.95, 10.071, 5.41], [10.63, 7.841, 12.065], [6.982, 8.707, 7.765], [5.445, 3.518, 6.594], [10.073, 7.654, 14.601], [5.11, 9.2, 12.823], [2.313, 3.588, 6.228], [0.058, 5.784, 8.003], [3.395, 6.964, 9.294], [3.462, 5.051, 14.956], [0.138, 5.9, 6.388], [1.889, 1.726, 8.46], [2.519, 4.937, 16.32], [4.656, 7.613, 8.57], [1.867, 7.594, 9.207], [0.422, 6.972, 13.442], [8.123, 3.864, 9.656], [2.177, 0.62, 5.784], [10.296, 10.442, 9.066], [4.6, 5.528, 12.731], [2.022, 9.518, 12.369], [6.004, 1.269, 9.96], [8.821, 9.131, 5.707], [3.919, 3.954, 6.136], [5.776, 3.847, 8.184], [0.394, 7.495, 6.039], [2.238, 0.575, 7.392], [6.264, 9.827, 5.524], [6.129, 8.897, 11.606], [7.304, 8.705, 6.152], [4.534, 1.884, 10.604], [1.266, 6.036, 9.076], [10.363, 5.512, 12.994], [8.621, 0.143, 9.315], [6.027, 5.427, 10.16], [3.941, 0.932, 11.812], [3.061, 5.457, 13.428], [7.601, 5.665, 6.234], [6.919, 4.729, 8.988], [7.484, 0.672, 10.341], [2.095, 6.796, 13.491], [7.612, 5.646, 7.856], [3.907, 6.894, 10.823], [9.173, 5.46, 5.788], [10.001, -0.103, 12.482], [2.057, 3.175, 7.775], [10.387, 9.056, 6.195], [0.571, 9.725, 10.234], [5.102, 0.3, 6.18], [5.273, 6.193, 11.384], [5.566, 8.991, 8.53], [2.824, 5.522, 8.722], [0.501, 9.363, 11.804], [8.585, 3.402, 11.158], [7.103, 7.134, 5.697], [6.41, 7.33, 11.723], [1.957, 2.213, 5.361], [0.669, 4.668, 11.889], [1.336, 4.87, 5.878], [5.611, 9.275, 10.106], [7.607, 4.046, 12.222], [5.041, 3.12, 11.504], [0.832, 5.484, 10.497], [3.212, 1.802, 9.566], [7.375, 9.989, 11.56], [7.025, 0.042, 16.244], [8.657, 1.173, 20.027], [8.597, 6.339, 19.891], [1.664, 6.611, 22.181], [6.668, 1.54, 13.315], [10.35, 1.203, 18.046], [8.663, 5.246, 23.657], [10.414, 3.946, 23.286], [5.166, 1.362, 22.184], [5.166, 5.243, 23.653], [10.34, 4.946, 19.605], [8.602, 3.798, 19.774], [1.538, 2.31, 18.168], [8.784, 7.783, 18.384], [6.912, 9.195, 23.283], [6.916, 3.95, 23.284], [8.677, 6.525, 16.696], [7.043, -0.22, 19.704], [6.912, 7.723, 21.891], [5.153, -0.42, 16.228], [1.663, 1.361, 22.185], [1.785, 6.381, 20.056], [1.662, 8.051, 23.706], [8.662, -0.007, 23.66], [7.014, 5.443, 15.962], [10.469, -0.232, 19.55], [10.412, 9.197, 23.284], [3.414, 2.472, 21.9], [10.414, 2.473, 21.898], [8.66, 8.052, 23.703], [5.167, 2.803, 23.71], [2.424, 8.682, 16.605], [3.918, 8.547, 18.736], [6.7, 8.508, 18.845], [5.089, 6.41, 20.024], [5.16, -0.007, 23.656], [10.414, 7.722, 21.894], [3.414, 7.724, 21.894], [7.093, 0.872, 18.066], [8.663, 6.611, 22.179], [3.375, 5.001, 19.609], [7.058, 6.998, 14.804], [5.163, 6.611, 22.179], [3.415, 3.946, 23.286], [1.704, 1.184, 19.998], [1.664, 5.242, 23.654], [2.557, 3.412, 16.851], [6.731, 4.873, 19.395], [1.7, 3.811, 19.546], [7.267, 3.942, 17.661], [1.773, 7.76, 18.218], [8.139, 8.971, 16.731], [8.664, 2.804, 23.71], [10.484, 8.818, 18.059], [10.411, 5.194, 21.698], [5.02, 3.884, 19.541], [8.664, 1.36, 22.186], [5.166, 0.624, 20.048], [1.663, 2.8, 23.713], [3.406, -0.055, 21.699], [8.088, 1.8, 16.09], [3.414, 5.196, 21.7], [10.409, -0.056, 21.7], [3.361, -0.172, 19.581], [5.163, 8.051, 23.707], [6.911, -0.055, 21.7], [8.563, 2.407, 18.208], [1.074, 5.409, 15.815], [1.66, -0.008, 23.658], [6.915, 5.195, 21.696], [6.916, 2.473, 21.896], [3.412, 9.198, 23.284], [9.249, 2.162, 13.805], [8.817, 9.168, 19.908], [6.532, 3.832, 14.594], [8.392, 0.671, 13.221], [3.089, 0.314, 14.744], [10.249, 3.758, 17.771], [3.541, 10.217, 13.112], [6.082, 6.179, 17.702], [8.868, 4.49, 15.495], [2.908, 0.722, 17.75], [3.406, -0.395, 16.413], [10.6, 6.301, 18.134], [8.46, 7.95, 15.271], [5.316, 7.498, 18.631], [2.159, 4.377, 12.532], [8.003, 9.784, 14.421], [10.038, 5.254, 16.617], [1.689, 9.14, 19.765], [3.004, 5.856, 17.646], [8.17, 3.054, 14.894], [8.315, 1.763, 11.215], [6.189, 3.249, 12.912]]}, "run_times": ["melt and quench of 2 cells with the learned potential PET-MAD, 64 runs (166 atoms): 2,433 to 7,485 s each on 4 vCPUs (AMD EPYC, Intel Xeon).", "r²SCAN relaxation, 128 runs (166 atoms): 93 to 1,123 s each on 16 vCPUs (AMD EPYC, Intel Xeon).", "HSE06 single point, 4 runs (166 atoms): 483 to 681 s each on 16 vCPUs (AMD EPYC)."]}